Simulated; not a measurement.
{"formula": "VNiIr6", "space_group": "Fmmm", "property": "optical response and colour of a metal", "method": {"name": "r²SCAN", "program": "dft", "known_error": "In our tests on 21 metals, its reflectance near 633 nm missed the measured one by 4 percentage points in the median, but by 19 to 28 in copper, TiN and AuAl₂, and in an earlier test by 38 in VN."}, "notes": ["The spectrum is that of independent particles, without local fields or spin–orbit coupling. The free electrons' damping isn't calculated, but taken as 0.1 eV. The transitions between bands are smeared by 0.1 eV, and their lifetimes, which would smooth peaks and dips, are left out.", "A reflectance is a flat surface's at normal incidence, and the colour is that of its mirror reflection in daylight. They and ε are means over polarisations. The film is free-standing and has that mean ε, and the sunlight is AM1.5G. The sphere is far smaller than the wavelength, and a value for a range is a mean over photon energy.", "The lowest plasmon is taken as the first energy at which ε₁ rises through zero with an ε₂ under 2, or under 5 if that zero is sharp."], "values": {"unscreened_plasma_energy_of_free_electrons_eV": 5.52, "least_unscreened_plasma_energy_over_polarisations_eV": 4.8, "polarisation_of_plasmon_and_onset": "along a", "lowest_plasmon_eV": null, "interband_onset_eV": null, "reflectance_percent": {"450 nm": 72, "550 nm": 73, "633 nm": 74, "650 nm": 74}, "permittivity_at_633_nm": {"ε1": -22, "ε2": 47}, "interband_ε2": {"0.5 eV": 169, "0.75 eV": 123, "1 eV": 92, "1.25 eV": 65, "1.5 eV": 53, "2 eV": 44, "3 eV": 20, "5 eV": 7.8}, "plasmonic_quality_−ε1/ε2_at_633_nm": 0.47, "colour_CIELAB": {"L*": 89, "a*": 0, "b*": 1, "C*": 1}, "sunlight_absorbed_by_an_opaque_piece_percent": 25, "daylight_through_a_10_nm_film_percent": 9, "width_of_hyperbolic_range_eV": 0.0, "absorption_of_a_small_sphere_in_water_um2_per_um3": {"400 to 700 nm": 7.4, "700 to 1350 nm": 2.1}, "mean_interband_ε2_from_800_to_2500_nm": 95}, "structure": {"cell": {"a": 5.403, "b": 7.502, "c": 10.756}, "sites": [["V", "4a", 0, 0, 0], ["Ni", "4b", 0, 0, 0.5], ["Ir", "8i", 0, 0, 0.2528], ["Ir", "16j", 0.25, 0.25, 0.122]], "relaxed_in": "r²SCAN", "starting_structure": "a calculated one from the Alexandria database"}, "ground_state": {"method": "r²SCAN", "program": "dft", "energy_above_hull_meV_per_atom": 90, "magnetic_order": "none"}, "notes_on_the_results": {"notes": ["The free electrons' plasma energy is 5.52 eV (6.2 along a, 5.5 along b and 4.8 along c). The plasmon is given for light polarised along a, where the crystal conducts best. That polarisation's ε₁ first rises through zero at 8.64 eV, but with an ε₂ of 3.4 that is too damped to count as a plasmon. With such a loss a zero counts only if its width is under a fifth of its energy, and this one's width is 6.18 eV. That polarisation has no plasmon up to 24 eV.", "For light polarised along a, the ε₂ of the transitions between bands is already over 1 at 0.3 eV, the lowest energy that is looked at, so no onset is given.", "At 633 nm, depending on the polarisation, it reflects 73% along a, 74% along b and 76% along c, a contrast of 2 points by the unrounded values.", "The absorption of a small sphere of it in water has no strong, clear peak between 0.5 and 5 eV, but rises to 53 μm² per μm³ by 5 eV. The sphere's plasmon needs ε₁ near −3.5 and a small ε₂."]}, "run_times": {"this_property": ["r²SCAN single point with independent-particle optics (8 atoms, 512 k-points, 144 bands, k·p interpolation between the k-points): 3.8 min on 4 vCPUs (Intel Xeon)."]}}